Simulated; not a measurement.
{"formula": "Zr6NiS2", "space_group": "P-62m", "property": "plasma frequency and Fermi velocity", "method": {"name": "r²SCAN", "program": "The DFT code and BoltzTraP2 26.3.1", "known_error": "In our tests on 28 metals, its plasma frequencies missed the measured ones by 13% in the median and were mostly too high, most of all in the magnets Fe and FeSn, at 1.7 and 2.6 times the measured."}, "notes": ["BoltzTraP2 interpolated the bands from 273 irreducible k-points. The sums over the Fermi surface are at 300 K, without spin–orbit coupling. The plasma frequency is Drude's, unscreened. All electrons are taken to have one mean free path λ, which isn't calculated. Correlations that make electrons heavier are left out."], "caution": "The crystal's structure or ground state is in some doubt; see the notes after the results.", "structure": {"cell": {"a": 7.285, "c": 3.606}, "sites": [["Zr", "3f", 0.4183, 0, 0], ["Zr", "3g", 0.7492, 0, 0.5], ["Ni", "1a", 0, 0, 0], ["S", "2d", "1/3", "2/3", 0.5]], "relaxed_in": "r²SCAN", "starting_structure": "a calculated one from the Alexandria database"}, "values": {"plasma_frequency_eV": 3.03, "rms_fermi_velocity_1e5_m_per_s": 3.53, "resistivity_times_mean_free_path_1e-16_ohm_m2": 20.6, "lowest_plasma_frequency_eV": 1.53, "highest_plasma_frequency_eV": 4.78, "resistivity_times_mean_free_path_along_best_axis_1e-16_ohm_m2": 8.54, "resistivity_times_mean_free_path_along_worst_axis_1e-16_ohm_m2": 70.6}, "ground_state": {"method": "r²SCAN", "program": "dft", "energy_above_hull_meV_per_atom": 83, "magnetic_order": "none"}, "notes_on_the_results": {"notes": ["The plasma frequency is 1.53 eV in the ab plane and 4.78 along c, with a root mean square of 3.03. On their own k-mesh, these sums have 0.52 states per eV and atom at the Fermi level.", "The resistivity times λ is 70.6 × 10⁻¹⁶ Ω m² in the ab plane and 8.54 along c, with a harmonic mean of 20.6.", "The remaining notes are on the crystal's structure and ground state.", "The crystal lies 83 meV per atom above another structure of this formula, one built by analogy with a form of Zr₆FeS₂, in space group Pnnm."]}, "run_times": {"this_property": ["r²SCAN single point with band energies, 2 runs (9 atoms, 396 k-points): 17 s (bands at 56 k-points) and 24 s (bands at 120 k-points) on 4 vCPUs (AMD EPYC).", "r²SCAN single point with band energies, 3 runs (9 atoms, 396 k-points): from 21 s (bands at 273 k-points) to 31 s (bands at 320 k-points) on 16 vCPUs, summing to 78 s.", "BoltzTraP2, band interpolation and Boltzmann transport, 3 runs (9 atoms, 8 bands): from 4 s (56 irreducible k-points) to 4 s (273 irreducible k-points) on 4 vCPUs (Intel Xeon), summing to 12 s.", "Together these used 24 vCPU-minutes."]}}